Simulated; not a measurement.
{"formula": "Mg3BN3", "space_group": "P6_3/mmc", "property": "phonon spectrum", "method": {"name": "harmonic phonons by finite displacements in r²SCAN", "program": "Our DFT code for the forces and phonopy 4.13 for the interpolation, with our own scripts for the force constants and sums", "known_error": "In our tests of r²SCAN, 11 of 136 crystals with a measured structure had an imaginary mode, and in 7 crystals whose lowest mode was at 20i to 73i cm⁻¹, VASP's lay within 9 cm⁻¹ of it."}, "notes": ["The force constants are from frozen waves at 8 distinct wavevectors, on a superlattice that is at least 12 Å across.", "The LO–TO splitting is from Born charges and ε∞ found by perturbation theory in our DFT code with r²SCAN.", "The zone's boundary is listed only where a wave doubles the cell.", "The dispersion's lines are in the reciprocal axes of the conventional cell, and run from Γ up to the wave that doubles the primitive cell. A point with * is interpolated, which is least sure for the lowest branches, and can make a real mode imaginary. At ζ = 0 the longitudinal modes have their shift for that direction.", "A negative frequency is an imaginary one.", "The remaining notes are on the crystal's structure and ground state.", "The gap in r²SCAN is typically 20 to 30% too narrow, by our tests."], "caution": "Some of these results are doubtful; see the notes after them.", "structure": {"cell": {"a": 3.535, "c": 16.006}, "sites": [["Mg", "2b", 0, 0, 0.25], ["Mg", "4f", "1/3", "2/3", 0.1227], ["B", "2a", 0, 0, 0], ["N", "2c", "1/3", "2/3", 0.25], ["N", "4e", 0, 0, 0.0837]], "relaxed_in": "r²SCAN", "starting_structure": "a measured one from the Crystallography Open Database"}, "values": {"has_imaginary_modes": true, "most_imaginary_frequency_cm-1": -67, "most_imaginary_at": "K", "highest_frequency_cm-1": 1848, "optical_frequencies_at_gamma_cm-1": [52, 52, 129, 129, 150, 150, 180, 187, 204, 227, 227, 233, 233, 365, 380, 380, 381, 381, 411, 411, 412, 412, 423, 427, 500, 575, 575, 575, 575, 613, 613, 613, 613, 640, 720, 1072, 1072, 1784, 1848], "frequencies_at_zone_boundary_cm-1": {"M": [28, 132, 152, 159, 193, 204, 205, 229, 277, 298, 308, 311, 321, 330, 346, 360, 375, 378, 382, 390, 404, 404, 405, 419, 427, 449, 495, 500, 572, 572, 588, 593, 607, 616, 618, 618, 646, 649, 1058, 1059, 1722, 1722], "A": [35, 35, 35, 35, 102, 102, 140, 140, 140, 140, 230, 230, 230, 230, 250, 250, 380, 380, 380, 380, 386, 386, 411, 411, 411, 411, 483, 483, 575, 575, 575, 575, 613, 613, 613, 613, 721, 721, 1072, 1072, 1848, 1848], "L": [97, 97, 141, 141, 210, 210, 217, 217, 293, 293, 303, 303, 324, 324, 352, 352, 377, 377, 388, 388, 404, 404, 415, 415, 436, 436, 498, 498, 572, 572, 591, 591, 611, 611, 618, 618, 648, 648, 1058, 1058, 1722, 1722]}, "dispersion_cm-1": {"(ζ, 0, 0)": {"ζ = 0": [0, 0, 0, 52, 52, 129, 129, 150, 150, 180, 187, 205, 227, 227, 233, 233, 365, 379, 379, 381, 411, 411, 412, 412, 423, 427, 428, 500, 575, 575, 575, 600, 613, 613, 613, 640, 696, 720, 1072, 1072, 1784, 1848], "ζ = 1/4*": [100, 100, 104, 120, 127, 173, 174, 195, 210, 248, 266, 273, 283, 289, 304, 316, 321, 378, 381, 390, 404, 409, 411, 411, 435, 437, 448, 453, 575, 575, 616, 616, 616, 624, 629, 636, 671, 678, 1062, 1064, 1748, 1762], "ζ = 1/2": [28, 132, 152, 159, 193, 204, 205, 229, 277, 298, 308, 311, 321, 330, 346, 360, 375, 378, 382, 390, 404, 404, 405, 419, 427, 449, 495, 500, 572, 572, 588, 593, 607, 616, 618, 618, 646, 649, 1058, 1059, 1722, 1722]}, "(ζ, ζ, 0)": {"ζ = 0": [0, 0, 0, 52, 52, 129, 129, 150, 150, 180, 187, 205, 227, 227, 233, 233, 365, 379, 379, 381, 411, 411, 412, 412, 423, 427, 428, 500, 575, 575, 575, 600, 613, 613, 613, 640, 696, 720, 1072, 1072, 1784, 1848], "ζ = 1/3": [-67, 162, 185, 228, 228, 238, 238, 299, 301, 301, 309, 309, 339, 342, 358, 358, 374, 387, 387, 387, 387, 409, 419, 419, 425, 425, 476, 476, 556, 559, 598, 598, 605, 605, 635, 635, 637, 637, 1057, 1057, 1714, 1715], "ζ = 1/2": [28, 132, 152, 159, 193, 204, 205, 229, 277, 298, 308, 311, 321, 330, 346, 360, 375, 378, 382, 390, 404, 404, 405, 419, 427, 449, 495, 500, 572, 572, 588, 593, 607, 616, 618, 618, 646, 649, 1058, 1059, 1722, 1722]}, "(0, 0, ζ)": {"ζ = 0": [0, 0, 0, 52, 52, 129, 129, 150, 150, 180, 205, 227, 227, 233, 233, 265, 365, 379, 379, 381, 381, 411, 411, 412, 412, 427, 447, 500, 575, 575, 575, 575, 613, 613, 613, 613, 720, 723, 1072, 1072, 1848, 1848], "ζ = 1/4*": [18, 18, 47, 47, 52, 133, 133, 147, 147, 148, 228, 228, 228, 232, 232, 262, 370, 380, 380, 380, 380, 409, 411, 411, 411, 411, 464, 495, 575, 575, 575, 575, 613, 613, 613, 613, 720, 722, 1072, 1072, 1848, 1848], "ζ = 1/2": [35, 35, 35, 35, 102, 102, 140, 140, 140, 140, 230, 230, 230, 230, 250, 250, 380, 380, 380, 380, 386, 386, 411, 411, 411, 411, 483, 483, 575, 575, 575, 575, 613, 613, 613, 613, 721, 721, 1072, 1072, 1848, 1848]}}, "density_of_states": {"bin_width_cm-1": 100, "percent_of_modes": [3, 11, 14, 20, 18, 6, 18, 0, 0, 0, 5, 0, 0, 0, 0, 0, 0, 5, 0], "percent_imaginary": 0.3}, "mean_frequency_cm-1": null, "zero_point_energy_meV_per_atom": null, "vibrational_entropy_J_per_K_mol_atoms": null, "isochoric_heat_capacity_J_per_K_mol_atoms": null}, "ground_state": {"method": "r²SCAN", "program": "our DFT code", "energy_above_hull_meV_per_atom": 16, "magnetic_order": "none"}, "notes_on_the_results": {"notes": ["There are imaginary modes at 1 of the 8 wavevectors that were calculated. The lowest calculated mode is 67i cm⁻¹ at K. It has 66% of its kinetic energy on Mg and 25% on N, and moves the atoms mostly along c. Mg moves furthest. So the crystal would distort at 0 K, unless zero-point motion prevents it. Heat can make such a structure stable, which harmonic phonons can't show.", "The optical frequencies at Γ are without the shift of the longitudinal modes, which takes none above the highest.", "The sums over the modes don't count as values, since they need every mode to be real. With every imaginary mode, which is 0.3% of all, taken as a real one of the same size, the sums over the zone give a mean frequency of 483 cm⁻¹, a zero-point energy of 89.9 meV per atom, and at 298 K an entropy of 14.8 and a heat capacity of 16.9 J/(K·mol of atoms). The lowest gap in the spectrum runs from 500 to 556 cm⁻¹.", "The remaining notes are on the crystal's structure and ground state.", "Only estimates put some other structures of this formula higher, so one may still be lower. They rest partly on a stored DFT result in our DFT code's r²SCAN+rVV10, shifted by a fit to the scale of our DFT code's r²SCAN, and partly on a structure that a learned potential relaxed, and DFT didn't."]}, "run_times": {"this_property": ["Our DFT code, r²SCAN single point (14 atoms, 216 k-points): 14 s on 4 vCPUs (AMD EPYC).", "Our DFT code, r²SCAN single point, 48 runs: from 9 s (14 atoms, 216 k-points) to 73 s (84 atoms, 36 k-points) on 16 vCPUs (AMD EPYC), summing to 24 min.", "Our DFT code, r²SCAN DFPT permittivity and Born charges with their ground state (14 atoms, 128 k-points, further k-points of its own for the field's response): 10 s on 16 vCPUs (AMD EPYC).", "phonopy, phonon spectrum and thermal properties from given force constants (14 atoms): 3 s on 4 vCPUs (AMD EPYC).", "phonopy, phonon density of states from given force constants (14 atoms): 2 s on 4 vCPUs (AMD EPYC).", "phonopy, phonon dispersion from given force constants (14 atoms): 2 s on 4 vCPUs (AMD EPYC).", "Together these used 6.5 vCPU-hours."]}}